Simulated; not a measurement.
{"formula": "LaIr3Sn2", "space_group": "P6/mmm", "property": "electric field gradients and quadrupole couplings", "method": {"name": "r²SCAN", "program": "dft", "known_error": "These runs use's own PAW data, which differ from the ground state's."}, "notes": ["The gradients are for atoms at rest. Vzz is the tensor's principal value of largest size. A coupling is the size of eQVzz/h, for the isotope's tabulated quadrupole moment Q (Stone, IAEA, INDC(NDS)-0833, 2021).", "Spin–orbit coupling is left out, which can move the gradients at and beside Ir and Sn. In our tests it moved some heavy elements' by next to nothing, and Bi's in Bi₂Se₃ by over half."], "caution": "Some of these results are doubtful; see the notes after them.", "values": {"sites": {"La": {"Vzz_1e21_V_per_m2": 4.51, "asymmetry": 0.0, "isotope": "139La", "quadrupole_coupling_size_MHz": 22.5, "highest_NQR_line_MHz": 4.82}, "Ir": {"Vzz_1e21_V_per_m2": 8.15, "asymmetry": 0.61, "Vzz_axis": "along c", "isotope": "191Ir", "quadrupole_coupling_size_MHz": 161, "highest_NQR_line_MHz": 85.2}, "Sn": {"Vzz_1e21_V_per_m2": -14.3, "asymmetry": 0.0}}}, "structure": {"cell": {"a": 5.83, "c": 4.112}, "sites": [["La", "1a", 0, 0, 0], ["Ir", "3g", 0.5, 0, 0.5], ["Sn", "2c", "1/3", "2/3", 0]], "relaxed_in": "r²SCAN", "starting_structure": "a calculated one from the Alexandria database"}, "ground_state": {"method": "r²SCAN", "program": "dft", "energy_above_hull_meV_per_atom": 75, "magnetic_order": "none"}, "notes_on_the_results": {"notes": ["At Ir, a coarser mesh of k-points changes the gradient by 12%.", "By Löwdin's projections in the DFT code, Ir's d orbitals hold 8.18 electrons, and dxy + dx²−y² − (dxz + dyz)/2 − dz² is −0.07, with z along the axis of Vzz. These counts move charge from anions to cations, so they compare only between sites with like neighbours, and to about 0.03 electron. A positive imbalance makes Vzz more positive, but uneven p orbitals, which aren't counted, often outweigh it.", "The gradient at Ir is less sure than the known error says.", "At La and Sn, a coarser mesh of k-points may change the gradient by up to a quarter, or by 0.04 × 10²¹ V/m² where it is small."]}, "run_times": {"this_property": ["r²SCAN single point with electric field gradients (6 atoms, 3,920 k-points): 76 s on 4 vCPUs (Intel Xeon).", "r²SCAN single point with electric field gradients on a coarser k-mesh as a check (6 atoms, 1,936 k-points): 21 s on 4 vCPUs (Intel Xeon).", "r²SCAN single point (6 atoms, 972 k-points): 12 s on 4 vCPUs (AMD EPYC).", "Together these used 7.3 vCPU-minutes."]}}